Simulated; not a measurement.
{"formula": "K2Cu3CdF12", "space_group": "R-3m", "property": "plasma frequency and Fermi velocity", "method": {"name": "r²SCAN", "program": "The DFT code and BoltzTraP2 26.3.1", "known_error": "In our tests on 28 metals, its plasma frequencies missed the measured ones by 13% in the median and were mostly too high, most of all in the magnets Fe and FeSn, at 1.7 and 2.6 times the measured."}, "notes": ["BoltzTraP2 interpolated the bands from 1630 irreducible k-points. The sums over the Fermi surface are at 300 K, without spin–orbit coupling, averaged over magnetic domains. The plasma frequency is Drude's, unscreened. All electrons are taken to have one mean free path λ, which isn't calculated. Correlations that make electrons heavier are left out.", "These are the figures of the magnetic order that is given, and can change much with that order.", "The remaining notes are on the crystal's structure and ground state.", "Without a U, r²SCAN can turn an insulating oxide or halide with moments into a metal.", "r²SCAN can give a metal moments that are too large, or that the real one lacks, and can choose the wrong order."], "caution": "Some of these results are doubtful; see the notes after them.", "values": {"plasma_frequency_eV": 1.27, "rms_fermi_velocity_1e5_m_per_s": 1.86, "resistivity_times_mean_free_path_1e-16_ohm_m2": 73.8, "lowest_plasma_frequency_eV": 0.05, "highest_plasma_frequency_eV": 1.56, "resistivity_times_mean_free_path_along_best_axis_1e-16_ohm_m2": 49.3, "resistivity_times_mean_free_path_along_worst_axis_1e-16_ohm_m2": null, "spin_polarisation_of_current_percent": -62}, "structure": {"cell": {"a": 7.307, "c": 16.87}, "sites": [["K", "6c", 0, 0, 0.3788], ["Cu", "9d", 0.5, 0, 0.5], ["Cd", "3a", 0, 0, 0], ["F", "18h", 0.1289, 0.8711, 0.1669], ["F", "18h", 0.1627, 0.8373, 0.9446]], "relaxed_in": "r²SCAN", "starting_structure": "a calculated one from the Alexandria database"}, "ground_state": {"method": "r²SCAN", "program": "dft", "energy_above_hull_meV_per_atom": 12, "magnetic_order": "ferrimagnetic", "kind_of_order_is_decided_in_this_method": false}, "notes_on_the_results": {"notes": ["The plasma frequency is 1.56 eV in the ab plane and 0.05 along c, with a root mean square of 1.27.", "The resistivity times λ is 49.3 × 10⁻¹⁶ Ω m² in the ab plane and 20000 along c, with a harmonic mean of 73.8. A product of over 999 isn't given as a value, since it is only rough, and the k-mesh's noise can make it far too low.", "The mean plasma frequency is 0.56 eV for the majority spin and 1.15 eV for the minority spin, which add in squares. In these sums the two spins have 0.20 and 0.06 states per eV and atom, with root-mean-square velocities of 0.92 and 3.63 × 10⁵ m/s. With one relaxation time, the current's spin polarisation is 62%, in favour of the minority spin.", "A plasma frequency under 0.2 eV may be mostly the k-mesh's noise.", "The remaining notes are on the crystal's structure and ground state.", "The magnetic order is undecided, since the lowest states are too close to rank with confidence.", "A non-collinear magnetic order, of which none was calculated, is likely to be lower.", "In its magnetic order, a distortion strains the crystal by up to 1.3% and shifts atoms by up to 0.08 Å, which is averaged out in the structure that is given.", "The ground state's Fermi level lies about 0.5 eV above a gap of about 0.4 eV, with 1 electron between them for every 18 atoms."]}, "run_times": {"this_property": ["r²SCAN single point with band energies, 11 runs (18 atoms, 484 k-points, spin-polarised): from 38 s (bands at 320 k-points) to 2.7 min (bands at 297 k-points) on 16 vCPUs, summing to 15 min.", "BoltzTraP2, band interpolation and Boltzmann transport, 4 runs (18 atoms, 3 bands): from 3 s (88 irreducible k-points) to 17 s (1,630 irreducible k-points) on 4 vCPUs (AMD EPYC), summing to 30 s.", "Together these used 4.0 vCPU-hours."]}}